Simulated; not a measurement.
{"material": "Ca(111) on TaC(001) (rock salt structure)", "family": "metal films on conducting carbides and nitrides", "design": {"metal": "Ca(111)", "substrate": "TaC(001)"}, "interface": "Ca(111) on TaC(001) (rock salt structure)", "metal_structure": "fcc", "model": "A clean film on a clean face, at 0 K. It is strained to a common cell with at least six of its atoms to a layer, and never to a smaller one or a multiple of that, even where the two lattices match, so it usually meets the face at many different sites. The work of adhesion is the work to part them, or twice the metal's surface energy if that is less. The contact angle follows from it by the Young–Dupré equation.", "method": "r²SCAN+rVV10 with PAW at 450 eV, in the DFT code. The learned potential PET-MAD searched for the face's reconstruction and the film's placing, and DFT relaxed the lowest that it found, with the ceramic's lower half held and the film's outer layers rigid. There is no dipole correction. Each material's crystal and surface energy, and an insulator's band edges, were calculated once beforehand, and aren't among this design's timed runs.", "check_against_measurements": {"summary": "The work of adhesion was compared with published wetting, mostly read at second hand (Samsonov 1980, Xiao 1996, Nicholas 1998, Frage 2002, and others). Nearly all is of liquid drops, whose works were divided by 0.78, the median ratio of the liquids' measured tensions to the calculated surface energies. Only six pairs on these crystals were scored, too few for a verdict. Changes between Ag, Cu, Co and Ni on TiN were 0.89 J/m² off, against 1.68 for predicting none. The one change of substrate was 2.7 J/m² off, against a single doubtful angle for Co on ZrN, so the least change is supported only for a change of metal. On TiN and TiC, Ag, Cu, Co and Sn came out 0.5 to 1.2 J/m² too high. Pairs that reacted in the laboratory or were disputed were left out, though some are allowed here, such as Co on TiC. The angle was not scored, and the height is unchecked. Those six are all on the rock salt structure. Two that were found later, Cu on Mo₂C and Ag on Ti₂SnC, were missed by 0.1 and 0.2 J/m². The second was calculated to wet fully, so its value is just twice silver's surface energy. The other structures are unchecked, as are films of Sb, Bi and compounds.", "properties": {"work of adhesion": {"bar": "missed, with an error in a change of 1.30 J/m² where at most 0.45 was allowed, on 4 independent changes where 8 were needed", "least_change_taken_as_resolved": "1.5 J/m²"}}}, "known_limit": "The work to part is the strained film's, while the metal's surface energy is the unstrained one. The contact angle, the cap on the work of adhesion and any interface energy therefore mix the two, and may be biased where the strain changes the film's area by over 5%, as it does in this cell. The size of that bias wasn't calculated.", "caution": "Some of these results are doubtful; see the notes after them.", "work_of_adhesion_J_per_m2": 1.12, "work_to_part_J_per_m2": 1.78, "work_to_part_before_sides_relax_J_per_m2": 2.18, "work_to_part_by_PET_MAD_J_per_m2": 1.38, "given_back_as_sides_relax_J_per_m2": {"film": 0.34, "ceramic": 0.06}, "contact_angle_degrees": 0, "metal_surface_energy_J_per_m2": 0.56, "ceramic_surface_energy_mean_of_both_faces_J_per_m2": 2.14, "first_layer_above_highest_ceramic_atom_angstrom": 2.44, "first_layer_to_nearest_ceramic_atom": {"Ca–C": {"least_angstrom": 2.53, "mean_angstrom": 2.58, "film_atoms": 12, "film_atoms_near_the_least": 12, "near_means_within_angstrom": 0.35}, "Ca–Ta": {"least_angstrom": 3.17, "mean_angstrom": 3.29, "film_atoms": 12, "film_atoms_near_the_least": 12, "near_means_within_angstrom": 0.35}}, "in_the_top_angstrom_of_a_cell_of_the_bare_face": "1 C and 1 Ta", "area_angstrom2": 148.8, "film_principal_strains": [-0.0167, -0.0539], "angle_as_laid_between_film_shortest_in_plane_bond_and_face_shortest_repeat_degrees": 15.9, "k_mesh": [2, 2, 1], "structure_relaxed_by_PET_MAD": {"cell_angstrom": [[3.15, 12.599, 0.0], [-12.599, -3.15, 0.0], [0.0, 0.0, 30.117]], "elements": ["C", "C", "C", "C", "C", "C", "C", "C", "C", "C", "C", "C", "C", "C", "C", "Ta", "Ta", "Ta", "Ta", "Ta", "Ta", "Ta", "Ta", "Ta", "Ta", "Ta", "Ta", "Ta", "Ta", "Ta", "C", "C", "C", "C", "C", "C", "C", "C", "C", "C", "C", "C", "C", "C", "C", "Ta", "Ta", "Ta", "Ta", "Ta", "Ta", "Ta", "Ta", "Ta", "Ta", "Ta", "Ta", "Ta", "Ta", "Ta", "C", "C", "C", "C", "C", "C", "C", "C", "C", "C", "C", "C", "C", "C", "C", "Ta", "Ta", "Ta", "Ta", "Ta", "Ta", "Ta", "Ta", "Ta", "Ta", "Ta", "Ta", "Ta", "Ta", "Ta", "C", "C", "C", "C", "C", "C", "C", "C", "C", "C", "C", "C", "C", "C", "C", "Ta", "Ta", "Ta", "Ta", "Ta", "Ta", "Ta", "Ta", "Ta", "Ta", "Ta", "Ta", "Ta", "Ta", "Ta", "Ca", "Ca", "Ca", "Ca", "Ca", "Ca", "Ca", "Ca", "Ca", "Ca", "Ca", "Ca", "Ca", "Ca", "Ca", "Ca", "Ca", "Ca", "Ca", "Ca", "Ca", "Ca", "Ca", "Ca", "Ca", "Ca", "Ca", "Ca", "Ca", "Ca", "Ca", "Ca", "Ca", "Ca", "Ca", "Ca", "Ca", "Ca", "Ca", "Ca", "Ca", "Ca", "Ca", "Ca", "Ca", "Ca", "Ca", "Ca"], "positions_angstrom": [[-7.875, 1.574, 5.5], [-7.875, 4.724, 5.5], [-7.875, 7.873, 5.5], [-4.726, 1.574, 5.5], [-4.726, 4.724, 5.5], [-4.726, 7.873, 5.5], [-7.875, -1.576, 5.5], [-1.576, 1.574, 5.5], [-1.576, 4.724, 5.5], [-1.576, 7.873, 5.5], [-1.576, 11.023, 5.5], [-11.025, -1.576, 5.5], [-11.025, 1.574, 5.5], [1.574, 7.873, 5.5], [1.574, 11.023, 5.5], [-9.45, -0.001, 5.703], [-9.45, 3.149, 5.703], [-9.45, 6.298, 5.703], [-6.3, -0.001, 5.703], [-6.3, 3.149, 5.703], [-6.3, 6.298, 5.703], [-6.3, 9.448, 5.703], [-3.15, -0.001, 5.703], [-3.15, 3.149, 5.703], [-3.15, 6.298, 5.703], [-3.15, 9.448, 5.703], [3.149, 12.598, 5.703], [-0.001, 3.149, 5.703], [-0.001, 6.298, 5.703], [-0.001, 9.448, 5.703], [-9.449, -0.0, 7.799], [-9.449, 3.15, 7.799], [-9.449, 6.299, 7.799], [-6.299, 0.0, 7.799], [-6.299, 3.15, 7.799], [-6.299, 6.299, 7.799], [-6.299, 9.449, 7.799], [-3.15, 0.0, 7.799], [-3.15, 3.15, 7.799], [-3.15, 6.299, 7.799], [-3.15, 9.449, 7.799], [0.0, 0.0, 7.799], [0.0, 3.15, 7.799], [0.0, 6.299, 7.799], [0.0, 9.449, 7.799], [-7.874, 1.575, 7.799], [-7.874, 4.724, 7.799], [-7.874, 7.874, 7.799], [-4.724, 1.575, 7.799], [-4.724, 4.724, 7.799], [-4.724, 7.874, 7.799], [-7.874, -1.575, 7.799], [-1.575, 1.575, 7.799], [-1.575, 4.724, 7.799], [-1.575, 7.874, 7.799], [-1.575, 11.024, 7.799], [-11.024, -1.575, 7.799], [-11.024, 1.575, 7.799], [1.575, 7.874, 7.799], [1.575, 11.024, 7.799], [-7.867, 1.583, 10.038], [-7.866, 4.728, 10.043], [-7.872, 7.885, 10.049], [-4.727, 1.581, 10.041], [-4.724, 4.734, 10.065], [-4.73, 7.872, 10.068], [-7.87, -1.574, 10.051], [-1.573, 1.572, 10.048], [-1.579, 4.723, 10.046], [-1.583, 7.874, 10.045], [-1.581, 11.016, 10.039], [-11.026, -1.565, 10.054], [-11.007, 1.58, 10.034], [1.574, 7.879, 10.018], [1.564, 11.024, 10.035], [-9.426, -0.009, 10.02], [-9.436, 3.168, 10.006], [-9.43, 6.309, 9.97], [-6.294, -0.0, 10.005], [-6.281, 3.16, 10.026], [-6.307, 6.311, 10.036], [-6.299, 9.456, 10.035], [-3.175, 0.011, 10.011], [-3.149, 3.153, 10.028], [-3.15, 6.298, 10.036], [-3.171, 9.447, 10.028], [0.005, -0.003, 10.021], [0.001, 3.167, 10.02], [-0.013, 6.292, 9.968], [-0.015, 9.442, 10.007], [-9.436, 0.022, 12.382], [-9.453, 3.174, 12.338], [-9.466, 6.3, 12.35], [-6.295, 0.006, 12.437], [-6.297, 3.155, 12.331], [-6.321, 6.308, 12.359], [-6.315, 9.464, 12.34], [-3.163, -0.006, 12.402], [-3.14, 3.145, 12.328], [-3.143, 6.298, 12.35], [-3.159, 9.45, 12.337], [-0.017, -0.004, 12.37], [0.012, 3.17, 12.353], [0.012, 6.307, 12.349], [-0.0, 9.436, 12.335], [-7.865, 1.606, 12.106], [-7.884, 4.735, 12.132], [-7.912, 7.881, 12.138], [-4.727, 1.579, 12.129], [-4.723, 4.73, 12.17], [-4.746, 7.871, 12.176], [-7.87, -1.57, 12.145], [-1.564, 1.558, 12.122], [-1.55, 4.727, 12.135], [-1.574, 7.862, 12.13], [-1.58, 10.989, 12.115], [-11.037, -1.546, 12.135], [-10.988, 1.612, 12.096], [1.569, 7.881, 12.068], [1.547, 10.997, 12.094], [-4.42, -0.159, 14.842], [-2.928, 6.186, 14.833], [-6.201, 3.042, 14.84], [-8.481, 0.199, 14.852], [-9.815, -2.881, 14.832], [-3.356, 9.56, 14.857], [-6.76, 6.4, 14.861], [-9.701, 3.615, 14.826], [0.402, 3.67, 14.801], [-2.839, 2.807, 14.796], [2.626, 12.252, 14.848], [0.124, 9.1, 14.821], [-2.369, -0.126, 18.176], [-0.663, 6.15, 17.953], [-3.4, 3.586, 18.244], [-6.005, 0.899, 18.147], [-8.578, -1.731, 18.254], [-1.747, 9.812, 18.23], [-4.452, 7.244, 18.139], [-7.086, 4.55, 18.253], [-9.692, 1.9, 18.197], [0.298, 2.375, 18.177], [-8.078, 8.246, 18.217], [1.95, 8.827, 18.165], [-0.162, 0.309, 21.413], [1.413, 6.608, 21.413], [-1.212, 3.983, 21.413], [-3.837, 1.359, 21.413], [-6.461, -1.266, 21.413], [0.363, 10.283, 21.413], [-2.262, 7.658, 21.413], [-4.886, 5.033, 21.413], [-7.511, 2.409, 21.413], [-10.136, -0.216, 21.413], [-5.936, 8.708, 21.413], [-8.561, 6.083, 21.413], [-4.362, -0.741, 24.617], [-2.787, 5.558, 24.617], [-5.411, 2.934, 24.617], [-8.036, 0.309, 24.617], [-10.661, -2.316, 24.617], [-3.837, 9.233, 24.617], [-6.461, 6.608, 24.617], [-9.086, 3.983, 24.617], [0.888, 4.508, 24.617], [-1.737, 1.884, 24.617], [2.463, 10.808, 24.617], [-0.162, 8.183, 24.617]]}, "structure_relaxed_by_DFT": {"cell_angstrom": [[3.15, 12.599, 0.0], [-12.599, -3.15, 0.0], [0.0, 0.0, 30.117]], "elements": ["C", "C", "C", "C", "C", "C", "C", "C", "C", "C", "C", "C", "C", "C", "C", "Ta", "Ta", "Ta", "Ta", "Ta", "Ta", "Ta", "Ta", "Ta", "Ta", "Ta", "Ta", "Ta", "Ta", "Ta", "C", "C", "C", "C", "C", "C", "C", "C", "C", "C", "C", "C", "C", "C", "C", "Ta", "Ta", "Ta", "Ta", "Ta", "Ta", "Ta", "Ta", "Ta", "Ta", "Ta", "Ta", "Ta", "Ta", "Ta", "C", "C", "C", "C", "C", "C", "C", "C", "C", "C", "C", "C", "C", "C", "C", "Ta", "Ta", "Ta", "Ta", "Ta", "Ta", "Ta", "Ta", "Ta", "Ta", "Ta", "Ta", "Ta", "Ta", "Ta", "C", "C", "C", "C", "C", "C", "C", "C", "C", "C", "C", "C", "C", "C", "C", "Ta", "Ta", "Ta", "Ta", "Ta", "Ta", "Ta", "Ta", "Ta", "Ta", "Ta", "Ta", "Ta", "Ta", "Ta", "Ca", "Ca", "Ca", "Ca", "Ca", "Ca", "Ca", "Ca", "Ca", "Ca", "Ca", "Ca", "Ca", "Ca", "Ca", "Ca", "Ca", "Ca", "Ca", "Ca", "Ca", "Ca", "Ca", "Ca", "Ca", "Ca", "Ca", "Ca", "Ca", "Ca", "Ca", "Ca", "Ca", "Ca", "Ca", "Ca", "Ca", "Ca", "Ca", "Ca", "Ca", "Ca", "Ca", "Ca", "Ca", "Ca", "Ca", "Ca"], "positions_angstrom": [[-7.875, 1.574, 5.5], [-7.875, 4.724, 5.5], [-7.875, 7.873, 5.5], [-4.726, 1.574, 5.5], [-4.726, 4.724, 5.5], [-4.726, 7.873, 5.5], [-7.875, -1.576, 5.5], [-1.576, 1.574, 5.5], [-1.576, 4.724, 5.5], [-1.576, 7.873, 5.5], [-1.576, 11.023, 5.5], [-11.025, -1.576, 5.5], [-11.025, 1.574, 5.5], [1.574, 7.873, 5.5], [1.574, 11.023, 5.5], [-9.45, -0.001, 5.703], [-9.45, 3.149, 5.703], [-9.45, 6.298, 5.703], [-6.3, -0.001, 5.703], [-6.3, 3.149, 5.703], [-6.3, 6.298, 5.703], [-6.3, 9.448, 5.703], [-3.15, -0.001, 5.703], [-3.15, 3.149, 5.703], [-3.15, 6.298, 5.703], [-3.15, 9.448, 5.703], [3.149, 12.598, 5.703], [-0.001, 3.149, 5.703], [-0.001, 6.298, 5.703], [-0.001, 9.448, 5.703], [-9.449, 0.0, 7.799], [-9.449, 3.15, 7.799], [-9.449, 6.299, 7.799], [-6.299, 0.0, 7.799], [-6.299, 3.15, 7.799], [-6.299, 6.299, 7.799], [-6.299, 9.449, 7.799], [-3.15, 0.0, 7.799], [-3.15, 3.15, 7.799], [-3.15, 6.299, 7.799], [-3.15, 9.449, 7.799], [0.0, 0.0, 7.799], [0.0, 3.15, 7.799], [0.0, 6.299, 7.799], [0.0, 9.449, 7.799], [-7.874, 1.575, 7.799], [-7.874, 4.724, 7.799], [-7.874, 7.874, 7.799], [-4.724, 1.575, 7.799], [-4.724, 4.724, 7.799], [-4.724, 7.874, 7.799], [-7.874, -1.575, 7.799], [-1.575, 1.575, 7.799], [-1.575, 4.724, 7.799], [-1.575, 7.874, 7.799], [-1.575, 11.024, 7.799], [-11.024, -1.575, 7.799], [-11.024, 1.575, 7.799], [1.575, 7.874, 7.799], [1.575, 11.024, 7.799], [-7.873, 1.58, 10.038], [-7.87, 4.727, 10.045], [-7.881, 7.877, 10.051], [-4.724, 1.579, 10.034], [-4.727, 4.731, 10.066], [-4.727, 7.87, 10.066], [-7.88, -1.576, 10.038], [-1.571, 1.571, 10.056], [-1.574, 4.727, 10.047], [-1.582, 7.873, 10.048], [-1.577, 11.018, 10.034], [-11.028, -1.569, 10.064], [-11.017, 1.577, 10.042], [1.573, 7.876, 10.026], [1.568, 11.024, 10.049], [-9.437, -0.009, 9.972], [-9.447, 3.164, 9.957], [-9.438, 6.305, 9.93], [-6.298, -0.001, 9.938], [-6.285, 3.152, 9.979], [-6.307, 6.311, 9.983], [-6.307, 9.442, 9.997], [-3.166, 0.012, 9.97], [-3.144, 3.155, 9.992], [-3.152, 6.294, 9.984], [-3.171, 9.45, 9.982], [0.003, -0.004, 9.977], [-0.003, 3.16, 9.976], [-0.01, 6.292, 9.928], [-0.005, 9.439, 9.959], [-9.434, 0.008, 12.316], [-9.452, 3.166, 12.281], [-9.457, 6.298, 12.335], [-6.298, -0.0, 12.396], [-6.295, 3.147, 12.273], [-6.312, 6.3, 12.308], [-6.31, 9.455, 12.286], [-3.168, -0.003, 12.327], [-3.144, 3.147, 12.277], [-3.146, 6.302, 12.294], [-3.159, 9.453, 12.279], [-0.017, -0.005, 12.314], [0.01, 3.166, 12.31], [0.004, 6.302, 12.332], [0.0, 9.436, 12.278], [-7.869, 1.592, 12.113], [-7.887, 4.731, 12.132], [-7.9, 7.871, 12.153], [-4.728, 1.577, 12.133], [-4.728, 4.728, 12.17], [-4.734, 7.875, 12.178], [-7.874, -1.571, 12.139], [-1.574, 1.566, 12.146], [-1.559, 4.734, 12.145], [-1.567, 7.867, 12.13], [-1.58, 11.004, 12.112], [-11.028, -1.556, 12.156], [-11.004, 1.603, 12.114], [1.572, 7.875, 12.086], [1.557, 11.003, 12.119], [-4.091, -0.129, 14.847], [-2.91, 6.32, 14.824], [-6.274, 2.891, 14.817], [-8.659, 0.143, 14.864], [-9.639, -3.037, 14.824], [-3.214, 9.721, 14.825], [-6.695, 6.27, 14.86], [-9.7, 3.564, 14.826], [0.32, 3.633, 14.828], [-2.945, 2.974, 14.794], [2.78, 12.321, 14.863], [0.222, 9.121, 14.82], [-2.324, -0.14, 18.188], [-0.653, 6.14, 17.926], [-3.363, 3.566, 18.234], [-5.978, 0.856, 18.112], [-8.562, -1.757, 18.23], [-1.717, 9.792, 18.206], [-4.428, 7.23, 18.081], [-7.03, 4.495, 18.224], [-9.657, 1.881, 18.191], [0.334, 2.354, 18.164], [-8.036, 8.209, 18.212], [1.979, 8.793, 18.189], [-0.136, 0.289, 21.426], [1.439, 6.588, 21.426], [-1.186, 3.963, 21.426], [-3.811, 1.339, 21.426], [-6.436, -1.286, 21.426], [0.389, 10.263, 21.426], [-2.236, 7.638, 21.426], [-4.861, 5.013, 21.426], [-7.485, 2.388, 21.426], [-10.11, -0.236, 21.426], [-5.91, 8.688, 21.426], [-8.535, 6.063, 21.426], [-4.336, -0.761, 24.629], [-2.761, 5.538, 24.629], [-5.386, 2.913, 24.629], [-8.01, 0.289, 24.629], [-10.635, -2.336, 24.629], [-3.811, 9.213, 24.629], [-6.436, 6.588, 24.629], [-9.06, 3.963, 24.629], [0.914, 4.488, 24.629], [-1.711, 1.864, 24.629], [2.488, 10.788, 24.629], [-0.136, 8.163, 24.629]]}, "work_of_adhesion_is_capped": "The calculated work to part is larger than the metal's own work of cohesion, so the work of adhesion is the latter. The work to part is the interface's, and a margin of under about 0.1 J/m² doesn't settle which would break first.", "notes_on_the_results": {"warnings": ["The first layer's atoms have moved sideways against one another by 1.0 Å in rms, so that layer has turned or rearranged under the rest of the film, and the results are for that structure. In PET-MAD this placing takes 1.38 J/m² to part, against a median of 1.36 for all 16."]}, "run_times": ["search of a film's placings with PET-MAD (168 atoms): 115 s on 16 vCPUs (AMD EPYC).", "r²SCAN+rVV10 relaxation of a slab, 5 runs (48 to 168 atoms): 20 to 648 s each on 16 vCPUs (AMD EPYC)."]}